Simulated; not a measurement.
{"formula": "CoPt2", "space_group": "Cmcm", "property": "Bader charges", "method": {"name": "r²SCAN, with Bader's analysis of the density", "program": "our DFT code", "known_error": "In our tests on over 100 crystals, our DFT code's and VASP's mean charges of an element differed by 0.01 e in the median, and by about 0.3 e at most, in perchlorates, where our DFT code's match a calculation with all the electrons."}, "notes": ["Sites are numbered by element in the order of the structure's list, and are given only where an element's atoms differ by 0.05 e or more.", "A Bader charge is not an oxidation state: in a salt it's usually smaller, and in an alloy it also counts how the atoms share the space.", "Our own script averages the atoms' charges, and gives any maximum of the density on a bond between two like atoms of a non-metal or metalloid to those atoms.", "Electrons between the atoms, as in an electride, count as an atom's unless the density has a maximum there.", "The values leave out spin–orbit coupling.", "The remaining notes are on the crystal's structure and ground state.", "r²SCAN puts the magnetic metals Cr, Fe and Co too low in energy beside many of their compounds, so one that has been made can seem unstable, most of all where that element is among its competing phases.", "A non-collinear magnetic order, of which none was calculated, may be lower.", "r²SCAN can give a metal moments that are too large, or that the real one lacks, and can choose the wrong order."], "caution": "The crystal's structure or ground state is in some doubt; see the notes after the results.", "structure": {"cell": {"a": 3.816, "b": 11.426, "c": 3.909}, "sites": [["Co", "4c", 0, 0.0809, 0.25], ["Pt", "4c", 0, 0.4207, 0.25], ["Pt", "4c", 0, 0.7446, 0.25]], "relaxed_in": "r²SCAN", "starting_structure": "a calculated one from the Alexandria database"}, "values": {"mean_charges_e": {"Co": 0.68, "Pt": -0.34}, "charges_of_unlike_sites_e": {"Pt1": -0.4, "Pt2": -0.28}, "mean_basin_volumes_Å3": {"Co": 10.0, "Pt": 16.3}}, "ground_state": {"method": "r²SCAN", "program": "our DFT code", "energy_above_hull_meV_per_atom": 29, "magnetic_order": "ferromagnetic", "kind_of_order_is_decided_in_this_method": false}, "notes_on_the_results": {"notes": ["The remaining notes are on the crystal's structure and ground state.", "The crystal lies 29 meV per atom above another structure of this formula, one from Alexandria in space group I4/mmm.", "The magnetic order is undecided, since the lowest states are too close to rank with confidence."]}, "run_times": {"this_property": ["Our DFT code, r²SCAN single point with Bader charges (6 atoms, 1,080 k-points, spin-polarised): 14 s on 16 vCPUs (Intel Xeon)."]}}